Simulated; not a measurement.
{"formula": "MgWRu2", "space_group": "Fm-3m", "property": "Bader charges", "method": {"name": "r²SCAN, with Bader's analysis of the density", "program": "our DFT code", "known_error": "In our tests on over 100 crystals, our DFT code's and VASP's mean charges of an element differed by 0.01 e in the median, and by about 0.3 e at most, in perchlorates, where our DFT code's match a calculation with all the electrons."}, "notes": ["A Bader charge is not an oxidation state: in a salt it's usually smaller, and in an alloy it also counts how the atoms share the space.", "Our own script averages the atoms' charges, and gives any maximum of the density on a bond between two like atoms of a non-metal or metalloid to those atoms.", "Electrons between the atoms, as in an electride, count as an atom's unless the density has a maximum there.", "The values leave out spin–orbit coupling."], "structure": {"cell": {"a": 6.145}, "sites": [["Mg", "4a", 0, 0, 0], ["W", "4b", 0.5, 0.5, 0.5], ["Ru", "8c", 0.25, 0.25, 0.25]], "relaxed_in": "r²SCAN", "starting_structure": "a calculated one from the Materials Project"}, "values": {"mean_charges_e": {"Mg": 1.6, "W": 0.61, "Ru": -1.11}, "mean_basin_volumes_Å3": {"Mg": 4.7, "W": 15.4, "Ru": 18.9}}, "ground_state": {"method": "r²SCAN", "program": "our DFT code", "energy_above_hull_meV_per_atom": 0, "magnetic_order": "none"}, "run_times": {"this_property": ["Our DFT code, r²SCAN single point with Bader charges (4 atoms, 15×15×15 k-mesh): 11 s on 4 vCPUs (AMD EPYC)."]}}